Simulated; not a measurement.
{"formula": "BaAg2S2", "space_group": "P-3m1", "property": "point defect", "of": {"defect": "Fe on Ag's site"}, "method": {"name": "r²SCAN supercell at one k-point, searched from several starting structures in PBEsol, corrected for its size, and set against HSE06's band edges", "program": "VASP 6.6.1, with our DFT code for the band edges and the permittivity, and pydefect 0.10.1 for the correction", "known_error": "Twenty-nine levels of Ti to Cu, nearly all in tetrahedral semiconductors, were 0.2 eV from measured ones on average, but both in gaps of over 3.5 eV were 0.8 too high; formation energies were 0.5 eV off for Schottky and Frenkel pairs, nearly all in halides, and a like calculation of neutral oxygen vacancies was 0.8 eV off."}, "notes": ["Charges from +3 to −1 were calculated, in a supercell of 50 atoms whose images lie 10.5 Å apart. There, at one mean-value k-point, away from Γ, VASP relaxed 28 defect structures with PBEsol, and then, with r²SCAN, the best at each charge that the defect held. A relaxation stops, often at its first step in the second functional, once it is predicted to gain under 4 meV more in the first or 8 meV in the second, and that gain is counted. One that runs out of steps may have up to 50 meV left. The size correction (after Kumagai and Oba) uses a static permittivity of 13.4 to 15.9 by axis.", "Only the nearest neighbours are listed, so longer bonds may be left out.", "The remaining notes are on the crystal's structure and ground state.", "A real form can lie above another if it is made at high pressure or temperature. DFT can also misrank two forms, as r²SCAN puts rutile above anatase, and hcp Co above bcc.", "r²SCAN puts Cu's and Ag's filled d levels too high, so such a compound's gap is typically 0.6 to 1.1 eV too narrow, and can close."], "caution": "Some of these results are doubtful; see the notes after them.", "values": {"stable_charges": null, "transition_levels": null, "formation_energy_with_fermi_level_at_valence_band_top_eV": null, "formation_energy_with_fermi_level_in_mid_gap_eV": null}, "structure": {"cell": {"a": 4.385, "c": 7.241}, "sites": [["Ag", "2d", "1/3", "2/3", 0.3764], ["Ba", "1a", 0, 0, 0], ["S", "2d", "1/3", "2/3", 0.7441]], "relaxed_in": "r²SCAN", "starting_structure": "a measured one from the Crystallography Open Database"}, "ground_state": {"method": "r²SCAN", "program": "our DFT code", "energy_above_hull_meV_per_atom": 26, "magnetic_order": "none"}, "notes_on_the_results": {"notes": ["The band edges are HSE06's, by our DFT code, 2.0 eV apart. Aligned by the mean electrostatic potential, HSE06's valence-band top lies 0.47 eV below r²SCAN's, and its conduction-band bottom 0.19 eV above r²SCAN's, whose gap is 1.30 eV with the supercell's settings. Unless it is said below, a deep level stays put while those edges move, so its depth changes by that edge's shift.", "The defect's levels aren't settled, since at a charge of +3 the whole cell rearranged. Started from the same rearrangement, the perfect supercell gains nothing that matters in PBEsol, so the rearrangement is the defect's own, and reaches too far for this cell.", "The study goes on without counting those runs of the defect, so none of the numbers below is settled. That leaves no calculated state at a charge of +3, though one there may be stable. It may lie far lower, so any formation energy below may be far too high, and any charge beyond those that were calculated is a guess. As the Fermi level rises through the gap, the defect's charge goes from +2 to +1, then 0. (+2/+1) lies 0.97 eV above the valence-band top and 0.99 eV below the conduction-band bottom. (+1/0) lies 1.85 eV above the valence-band top and 0.12 eV below the conduction-band bottom.", "At a charge of +1, with four unpaired electrons and 92% of the atoms' spin on one Fe, it has 4 S at 2.37 to 2.49 Å and 3 Ag at 3.15 to 3.18 Å, where Ag had 4 S at 2.67 Å and 3 Ag at 3.10 Å. At a charge of 0, with three unpaired electrons and 96% of the atoms' spin on one Fe, it has 4 S at 2.46 to 2.53 Å and 3 Ag at 3.17 to 3.20 Å, where Ag had 4 S at 2.67 Å and 3 Ag at 3.10 Å. At a charge of +2, with five unpaired electrons and 82% of the atoms' spin on one Fe, it has 4 S at 2.31 to 2.35 Å and 2 Ag at 3.13 Å, where Ag had 4 S at 2.67 Å and 3 Ag at 3.10 Å (of which 1 Ag is now 3.41 Å away), and 2 Ag atoms have moved 0.7 Å away from the defect's site.", "Formation energy, not settled: 1.18 eV with the Fermi level in mid-gap (−0.78 eV at the valence-band top and 2.04 eV at the conduction-band bottom), under the conditions of growth that favour the defect most, with chemical potentials, counted from the elements at 0 K, of −1.20 eV for Fe and 0.00 eV for Ag, in equilibrium with elemental Ag, solid BaS from the Materials Project, solid BaAg₈S₅ from the Materials Project and solid Ba₂AgFeS₄ from our own calculations. Where the energy is below zero, the defect would form until it had moved the Fermi level. These energies put the crystal 7 meV per atom above its competing phases of other formulas, which is within the functional's error, so it is taken as level with them, which narrows the chemical potentials' range or fixes them.", "At a charge of +2 the defect can capture an electron from the conduction-band bottom, which frees 0.99 eV. Its luminescence isn't settled, since its levels aren't, so these numbers are only for information. The atoms then move, by 13.8 amu^½ Å in mass-weighted distance, and give 0.41 eV to phonons, so the emission peaks at 0.58 eV. Of that relaxation, 0.08 eV is the correction for the cell's size, mostly for the ions' polarisation beyond it. The motion and its forces are only those within the cell. By the forces that set off that motion, the phonons' mean energy is 24 meV, and so the Huang–Rhys factor is 17. That makes the band 0.23 eV wide at half its height in the cold, and 0.36 eV at 300 K. The two states' parabolas cross 0.20 eV up, which is the classical barrier to capture without light. Any error in HSE06's gap passes into these energies.", "At a charge of +3 and +1 at least one starting structure didn't settle, or rearranged the whole cell, and is left out. Where Fe has a partly filled d or f shell, its levels are less sure, since r²SCAN misplaces such a shell.", "The remaining notes are on the crystal's structure and ground state.", "The crystal lies 26 meV per atom above another structure of this formula, one from our own calculations in space group R-3."]}, "run_times": {"this_property": ["Our DFT code, r²SCAN single point (5 atoms, 108 k-points): 7 s on 4 vCPUs (Intel Xeon).", "Our DFT code, HSE06 single point (5 atoms, 144 k-points): 25 s on 16 vCPUs (Intel Xeon).", "Our DFT code, r²SCAN single point with band energies (5 atoms, 196 k-points, bands at 4 k-points): 9 s on 4 vCPUs (Intel Xeon).", "Our DFT code, r²SCAN DFPT Γ-point phonons, permittivity and Born charges with their ground state (5 atoms, 240 k-points, further k-points of its own for the field's response): 23 s on 16 vCPUs (AMD EPYC).", "pydefect, finite-size charge corrections, 31 runs: 2 to 4 s each on 4 vCPUs, summing to 77 s.", "Its runs, timed or not, include those on the perfect crystal, and any on an element, but not those behind its hull of competing phases."]}}